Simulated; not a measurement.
{"defect": "a dangling bond on Ge, backed by three Ge", "place": "1.0 Å into the Ge from interface 2, Ge(001) under SiO₂", "stack": "SiO₂ on Ge(001)", "series": ["the dangling bonds of one stack, in a stack of SiO₂ on Ge(001)"], "model": "The clean cell has 201 atoms and is 11.4 × 11.4 Å in the plane. It repeats 17 Å of Ge and 12 Å of amorphous SiO₂, with no vacuum. In the plane the Ge has r²SCAN's lattice constant (a = 5.677 Å). The film is one small, fully bonded network of about 2.2 g/cm³, which stands in for the glass. The channel's atoms with one, two and three bonds to O number 2, 5 and 0 at interface 1, and 2, 6 and 0 at interface 2. The cell is one of 48 networks that were annealed by switching bonds under a model of springs, with four H atoms on chosen sorts of site. The learned potential PET-MAD relaxed the lowest, and r²SCAN chose among eight for a low energy, a clean gap, a small field in the channel and a usual density. The cell was aged until 47 anneals and pushes with PET-MAD proposed nothing that r²SCAN put 0.01 eV lower. r²SCAN then relaxed its atoms and its period. A real interface has many local structures, and this is only one.", "method": "Plane-wave PAW DFT in our DFT code, with waves that fade out about a cutoff of 510 eV and end at 561, the one k-point (¼, ¼, ¼) and 0.01 eV of Gaussian smearing. The meta-GGA r²SCAN and the screened hybrid HSE06 each relaxed all the atoms, at a fixed lattice. The learned potential PET-MAD, which knows no charge, relaxed 10 starts near this site and proposed 2 forms. Rough neutral single points, and then the relaxed states' orbitals, suggested which charges could be stable with the Fermi level between about -1.6 and 2.5 eV on HSE06's scale below. No charge past ±4 was tried, nor past ±2 in a cell that differs from the clean one only by an O atom or an added H. r²SCAN relaxed the likeliest forms, and some that were built by rule, with the charge +1, 0 or −1. HSE06 relaxed the lowest of them and further starts, with the charge +1, 0 or −1. Each charge's lowest state was then solved again, in every functional, with a free spin and a search for lower electronic states. A charge counts only if it stays at the defect. Its periodic images are removed by this study's own solution of Komsa and Pasquarello's model, with a Gaussian charge and a fitted dipole between layers of calculated permittivity, lined up at the far atoms. As a check, HSE06 relaxed each state again in a cell of twice the area, without that search. A layer's band edges are calculated apart, in the same functional on a k-mesh, and lined up by the potential at its inner atoms. They are the bulk material's, and lack a thin layer's confinement, though a monolayer's are those of the lone sheet. A crystal's have r²SCAN's shift from spin–orbit coupling, which nothing else has, and a glass's lie in the tails of its bands. No energy has vibrations or temperature.", "known_errors": "Against 10 measured levels of dangling bonds at Si and SiC under SiO₂, HSE06 was 0.58 eV off on average (28% of the gap). That failed our check, as it did no better between like cases than predicting no change. On Si its +1/0 levels were on average 0.31 eV too low (28%), and its 0/−1 levels 0.13 eV too high (12%). On SiC those of a C adatom over a second-layer C, which may not be the measured centre, were 2.01 eV too high (62%). Against 46 measured levels of main-group defects in bulk crystals, placed in the middle of such stacks' channels, HSE06 gave a value for 43, and was 0.13 eV off on average (7% of the gap). That missed our marks, but beat predicting no change between like cases. Against 24 measured levels of transition metals placed likewise, HSE06 was 0.18 eV off on average (13% of the gap). That passed our check. Against 9 measured levels in insulators, which are less surely assigned, HSE06 gave a value for 7, and was 0.54 eV off on average (8% of the insulator's calculated gap), mostly too low. That missed our marks, but beat predicting no change between like cases. Against 36 measured valence offsets at insulators, HSE06 was 0.73 eV off on average (36% of their size), mostly too low. That missed our marks, but beat predicting no change between like cases. HSE06's isotropic hyperfine couplings were a median of 22% from 9 measured ones. That missed our marks, but beat predicting no change between like cases. A 4×4 k-mesh moved r²SCAN's formation energies of seven defects by up to 0.03 eV (about 1%) in a stack on Si that is 12 Å wide, and a Si vacancy's by 0.18 eV (about 5%) in one of 11 Å. The search for forms had one round unless the method says two, and it can miss a lower one, above all in a glass. After one round, a harder search put some charge over 0.1 eV lower in r²SCAN in 18 of 70 random defects, by 0.55 eV on average (19% of those formation energies) and up to 1.3. After two, a third round did so in 8 of 50 others, by 0.47 eV on average (23% of those formation energies) and up to 1.0. A state with fewer than two unpaired electrons had our DFT code's light search for lower electronic states, and its standard one lowered none of 180 such states. In 139 defects, VASP's r²SCAN levels on the same structures differed by 0.02 eV on average (0.8% of the first layer's HSE06 gap).", "notes": ["It was made by taking an H atom off, so its formation energy counts from the passivated site.", "At a level outside the gap of Ge, one of the two charges would in time give its carrier to those bands. It stays at the defect here, since this thin cell's gap is wider or its own atoms hold it."], "conventions": "Edges, levels and orbitals count from each functional's own valence edge of Ge, where that layer comes nearest to the defect. A formation energy has the Fermi level there, and exchanges atoms with H₂ molecules. Atoms keep their numbers in the clean stack. The near atoms' places count from the defect's centre, with z across the layers. Each is at its periodic image nearest that, so a bond may cross the cell's edge. An IAO charge is an atom's charge in our DFT code's intrinsic atomic orbitals. A distortion includes any shift of whole layers against each other, which so small a cell can exaggerate.", "the_site_in_the_clean_stack_in_HSE06": {"atoms": [{"atom": "H99", "bonds_angstrom": ["Ge 1.522"], "iao_charge": 0.01}, {"atom": "Ge2", "bonds_angstrom": ["H 1.522", "Ge 2.438", "Ge 2.441", "Ge 2.471"], "bond_angles_degrees": [100.9, 105.7, 106.0, 110.3, 115.4, 117.0], "iao_charge": 0.09}]}, "band_edges_eV": {"HSE06": {"Ge": {"valence": 0.0, "conduction": 0.67}, "amorphous SiO₂": {"valence": -3.76, "conduction": 3.71}}, "HISS": {"Ge": {"valence": 0.0, "conduction": 0.93}, "amorphous SiO₂": {"valence": -4.27, "conduction": 4.27}}, "TASK": {"Ge": {"valence": 0.0, "conduction": 0.73}, "amorphous SiO₂": {"valence": -3.4, "conduction": 5.09}}, "r²SCAN": {"Ge": {"valence": 0.0, "conduction": 0.26}, "amorphous SiO₂": {"valence": -3.08, "conduction": 3.28}}, "G₀W₀ from HSE06, in the bulk crystal, on HSE06's scale, with no like correction to the defect's levels": {"known_error": "G₀W₀'s edges aren't shown to be better than the hybrids'.", "Ge": {"valence": -0.51, "conduction": 0.27}}}, "lowest held charges as the Fermi level rises through the gap of Ge": {"HSE06": ["−1"], "HISS": ["0", "−1"], "TASK": ["−1"], "r²SCAN": ["−1"]}, "charge_transition_levels": [{"charges": "+1/0", "eV": {"HSE06": -0.45, "HISS": -0.37, "TASK": -0.73}, "against Ge": {"under the valence edge": ["HSE06", "HISS", "TASK"]}, "in_HSE06": {"both_charges_can_be_the_lowest": true, "mass_weighted_distortion_angstrom_root_u": 4.5, "from the edges of Ge, eV": {"over_valence": -0.45, "under_conduction": 1.12}, "from the edges of amorphous SiO₂, eV": {"over_valence": 3.31, "under_conduction": 4.16}, "at the fixed atoms of charge +1": {"vertical_level_eV": -0.09, "relaxation_energy_eV": 0.36}, "eV in a cell of twice the area": -0.43}}, {"charges": "0/−1", "eV": {"HSE06": -0.07, "HISS": 0.2, "TASK": -0.19, "r²SCAN": -0.26}, "against Ge": {"under the valence edge": ["HSE06", "TASK", "r²SCAN"], "in the gap": ["HISS"]}, "in_HSE06": {"both_charges_can_be_the_lowest": true, "mass_weighted_distortion_angstrom_root_u": 4.6, "from the edges of Ge, eV": {"over_valence": -0.07, "under_conduction": 0.74}, "from the edges of amorphous SiO₂, eV": {"over_valence": 3.69, "under_conduction": 3.78}, "at the fixed atoms of charge 0": {"vertical_level_eV": 0.34, "relaxation_energy_eV": 0.41}, "eV in a cell of twice the area": -0.05}}], "U = E(q+1) + E(q−1) − 2E(q), in eV, by q": {"0": {"HSE06": 0.38, "HISS": 0.57, "TASK": 0.54}}, "charge_states": [{"charge": "+1", "formation_energy_eV": {"HSE06": 1.28, "HISS": 1.31}, "in_HSE06": {"net_spin_moment_mu_B": 0, "atoms": [{"atom": "Ge2", "bonds_angstrom": {"Ge12": 2.407, "Ge13": 2.412, "Ge1": 2.506}, "bond_angles_degrees": [107.0, 114.3, 115.5], "iao_charge": 0.25, "iao_charge_in_the_clean_stack": 0.09}], "largest_move_of_a_host_atom_angstrom": {"within 5 Å": 0.34, "beyond": 0.06}, "localised_orbitals": [{"eV": -0.06, "spin": "both", "filling": 0.0, "share_on_the_near_atoms": 0.71, "largest_shares": {"Ge2": 0.4}}], "included_correction_for_periodic_images_eV": 0.03, "near_atoms_angstrom": {"Ge2": [-0.13, -0.08, 0.38], "Ge13": [1.83, -1.0, 1.44], "Ge12": [-0.98, 1.91, 1.44], "Ge1": [-1.77, -1.95, 0.12], "O191": [-1.92, -2.47, -1.57], "O156": [2.35, 0.13, -2.74], "Ge17": [-2.31, 0.34, 2.85], "O165": [2.3, 2.45, -1.53], "Ge18": [0.52, -2.49, 2.91], "Ge5": [3.0, -2.62, 0.04], "Ge9": [-3.68, -0.98, 1.29], "Ge3": [-2.6, 3.12, 0.09], "O187": [-1.57, 3.6, -1.25], "Ge10": [-0.84, -3.82, 1.38], "O155": [-3.69, 1.95, -0.63], "O148": [3.57, -1.83, -1.42], "Ge20": [0.56, 3.27, 2.76]}}, "change of HSE06's formation energy in a cell of twice the area, eV": -0.03}, {"charge": "0", "formation_energy_eV": {"HSE06": 0.83, "HISS": 0.94, "r²SCAN": 0.77}, "in_HSE06": {"net_spin_moment_mu_B": 1, "atoms": [{"atom": "Ge2", "bonds_angstrom": {"Ge13": 2.453, "Ge12": 2.459, "Ge1": 2.502}, "bond_angles_degrees": [99.5, 104.1, 105.0], "iao_charge": 0.09, "iao_charge_in_the_clean_stack": 0.09}], "largest_move_of_a_host_atom_angstrom": {"within 5 Å": 0.08, "beyond": 0.03}, "hirshfeld_spins": {"Ge2": 0.51}, "hyperfine_couplings_MHz": [{"atom": "Ge2", "isotope": "Ge-73", "isotropic": -195.8, "principal_values": [-243.1, -172.5, -171.7]}, {"atom": "Ge1", "isotope": "Ge-73", "isotropic": -23.8, "principal_values": [-29.6, -21.0, -20.9]}, {"atom": "Ge18", "isotope": "Ge-73", "isotropic": -14.9, "principal_values": [-18.9, -13.0, -12.7]}, {"atom": "Ge17", "isotope": "Ge-73", "isotropic": -14.6, "principal_values": [-18.8, -12.7, -12.3]}], "localised_orbitals": [{"eV": -0.72, "spin": "up", "filling": 1.0, "share_on_the_near_atoms": 0.48, "largest_shares": {"Ge2": 0.2, "Ge12": 0.05, "Ge17": 0.04, "Ge13": 0.04}}, {"eV": 0.37, "spin": "down", "filling": 0.0, "share_on_the_near_atoms": 0.69, "largest_shares": {"Ge2": 0.34, "Ge12": 0.07, "Ge1": 0.07}}], "included_correction_for_periodic_images_eV": 0.0, "near_atoms_angstrom": {"Ge2": [0.0, 0.0, 0.0], "Ge13": [1.78, -0.98, 1.38], "Ge12": [-0.95, 1.77, 1.42], "Ge1": [-1.66, -1.87, 0.09], "O191": [-1.93, -2.47, -1.57], "O156": [2.38, 0.12, -2.76], "O165": [2.32, 2.44, -1.53], "Ge17": [-2.34, 0.39, 2.87], "Ge18": [0.53, -2.45, 2.88], "Ge9": [-3.62, -0.99, 1.29], "Ge5": [3.01, -2.6, 0.06], "Ge3": [-2.54, 3.08, 0.15], "O187": [-1.55, 3.6, -1.22], "Ge10": [-0.83, -3.78, 1.36], "O155": [-3.71, 1.98, -0.6], "Ge20": [0.51, 3.23, 2.73], "O148": [3.59, -1.85, -1.42]}}, "change of HSE06's formation energy in a cell of twice the area, eV": 0.0}, {"charge": "−1", "formation_energy_eV": {"HSE06": 0.76, "HISS": 1.14, "r²SCAN": 0.51}, "in_HSE06": {"net_spin_moment_mu_B": 0, "atoms": [{"atom": "Ge2", "bonds_angstrom": {"Ge12": 2.531, "Ge13": 2.533, "Ge1": 2.551}, "bond_angles_degrees": [88.8, 91.6, 94.1], "iao_charge": -0.04, "iao_charge_in_the_clean_stack": 0.09}], "largest_move_of_a_host_atom_angstrom": {"within 5 Å": 0.5, "beyond": 0.03}, "localised_orbitals": [{"eV": -0.39, "spin": "both", "filling": 1.0, "share_on_the_near_atoms": 0.62, "largest_shares": {"Ge2": 0.26, "Ge12": 0.09, "Ge1": 0.06, "Ge17": 0.05}}], "included_correction_for_periodic_images_eV": 0.03, "near_atoms_angstrom": {"Ge2": [0.09, 0.12, -0.39], "Ge13": [1.66, -0.92, 1.3], "Ge12": [-0.9, 1.65, 1.36], "Ge1": [-1.56, -1.77, 0.05], "O191": [-1.94, -2.47, -1.57], "O156": [2.42, 0.13, -2.79], "Ge17": [-2.34, 0.41, 2.86], "O165": [2.34, 2.44, -1.55], "Ge18": [0.54, -2.43, 2.86], "Ge9": [-3.58, -1.01, 1.28], "Ge5": [2.97, -2.57, 0.1], "Ge3": [-2.52, 3.05, 0.2], "Ge10": [-0.84, -3.74, 1.36], "O187": [-1.56, 3.6, -1.19], "Ge20": [0.47, 3.19, 2.71], "O148": [3.59, -1.85, -1.4], "O155": [-3.74, 2.02, -0.56]}}, "change of HSE06's formation energy in a cell of twice the area, eV": 0.02}], "charges_tried_and_not_held": {"r²SCAN": {"+1": "a hole lay in the stack's own filled states, wholly or in part"}}, "agreement_of_the_functionals": {"formation_energies_of_one_sign": "3 of 3"}, "run_times": ["r²SCAN relaxation in our DFT code, 8 runs (200 to 201 atoms): 65 to 487 s each on 16 vCPUs (AMD EPYC, AMD EPYC 9755, Intel Xeon, Intel Xeon 6975P-C).", "search of the defect's forms with the learned potential PET-MAD (200 atoms): 159 s on 16 vCPUs (AMD EPYC).", "r²SCAN single point with a search for lower states in our DFT code, 3 runs (200 to 201 atoms): 143 to 627 s each on 16 vCPUs (AMD EPYC, Intel Xeon, Intel Xeon Platinum 8488C).", "r²SCAN rough single points on the proposed forms in our DFT code (200 atoms): 51 s on 16 vCPUs (AMD EPYC).", "HSE06 relaxation in our DFT code, 2 runs (200 to 201 atoms): 404 to 650 s each on 16 vCPUs (AMD EPYC, Intel Xeon).", "HSE06 single point with a search for lower states in our DFT code (201 atoms): 45 s on one H200.", "HSE06 relaxation in our DFT code (200 atoms): 596 s on 32 vCPUs (Intel Xeon).", "HSE06 relaxation in our DFT code (200 atoms): 27 s on one H100.", "HSE06 single point with a search for lower states in our DFT code, 3 runs (200 atoms): 42 to 44 s each on one H100.", "HISS single point with a search for lower states in our DFT code, 3 runs (200 atoms): 1,222 to 2,052 s each on 32 vCPUs (Intel Xeon).", "HISS single point with a search for lower states in our DFT code (201 atoms): 64 s on one H200.", "TASK single point with a search for lower states in our DFT code, 4 runs (200 to 201 atoms): 155 to 1,086 s each on 16 vCPUs (AMD EPYC, Intel Xeon).", "HSE06 single point with a search for lower states in our DFT code, 2 runs (200 atoms): 1,099 to 1,427 s each on 32 vCPUs (AMD EPYC 9755).", "HSE06 relaxation in our DFT code, 4 runs (401 to 402 atoms): 792 to 2,180 s each on 60 vCPUs (AMD EPYC)."]}